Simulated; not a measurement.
{"material": "amorphous GeSiO₄ on 4H-SiC", "family": "amorphous insulators on GaN and silicon carbide", "design": {"channel": "4H-SiC", "host": "Ge", "guest": "Si", "share": 0.5, "nitrogen": 0}, "what": "one periodic stack of amorphous GeSiO₄ and 4H-SiC(0001), with two interfaces", "formula": "C120Ge18H24O84Si138", "method": "Quenched from the melt with the learned potential PET-MAD, and partly relaxed in r²SCAN with the channel's inner planes held. The barriers use this stack's line-up, HSE06 edges for the channel, and dielectric-dependent PBE0 edges for the vibrating glass. The channel is two mirrored halves, whose backs are capped with hydrogen and face each other across a gap.", "check_against_measurements": {"summary": "Barriers for holes were compared with 18 photoemission values from three groups, mostly of simple oxides on GaN. A change of insulator within one group's values was 0.63 eV off, against 1.03 eV for predicting no change, but among the metal oxides alone it was hardly better than predicting no change. Barriers for electrons failed the same check (1.6 eV off, no better than no change), and oxynitrides, the interface's own dipole and the other properties are unchecked.", "properties": {"barrier for holes": {"bar": "missed, with an error in a change of 0.63 eV, where 0.5 was allowed and predicting no change gives 1.03", "least_change_taken_as_resolved": "0.65 eV"}}, "failed": {"barrier for electrons": "an error in a change of 1.63 eV, against a bar of 0.50 and 1.60 for predicting no change"}}, "known_limit": "Against 12 measured cases on GaN and SiC, ten of this method's conduction edges were within about 0.8 eV, as often high as low. MgO's was about 3 eV too low, and that of an oxide of Al and Ti 1.5 eV too high. So a change in the barrier for electrons between insulators was no better than predicting none.", "caveats": ["By our own rule, a cell is partly crystallised if its cations' strongest Bragg peak is over half a perfect crystal's. Glassy ones have 0.15 to 0.4 of it, and some lie between.", "The hybrid's gaps of these glasses can miss those of real films by about 2 eV either way. Silica's is 9.9 eV against a measured 8.9 (Afanas'ev and Stesmans, 2000), and MgO's barriers on GaN are 2.3 eV for holes and 0.1 for electrons, against a measured 1.2 and 2.8 (Supardan and colleagues, 2019)."], "against_photoemission": "This very pair wasn't compared. In the check's SiO₂ on 4H-SiC, the insulator's conduction edge over the channel's valence edge is 0.13 eV above one group's measured value, and the barrier for holes is 0.88 eV above one group's measured value. This design may miss by another amount.", "quench_ps": 13.8, "partly_crystallised": false, "strongest_bragg_peak_of_the_cations": 0.325, "barriers_ev": {"electrons": 1.148, "holes": 3.93}, "r2scan_gap_at_one_k_point_ev": 2.206, "largest_force_left_ev_angstrom": 1.27, "structure_from_learned_potential": {"lattice_angstrom": [[9.228, 5.328, 0.0], [-9.228, 5.328, 0.0], [0.0, 0.0, 47.073]], "sites_fractional": [["Si", 0.9977, 0.5018, 0.5821], ["Si", 0.1643, 0.8322, 0.5804], ["Si", 0.9913, 0.9932, 0.5839], ["Si", 0.1697, 0.3388, 0.5859], ["Si", 0.3303, 0.6656, 0.5794], ["Si", 0.3365, 0.1677, 0.5839], ["Si", 0.5043, 0.5012, 0.5811], ["Si", 0.6592, 0.8286, 0.5812], ["Si", 0.4926, 0.9947, 0.5812], ["Si", 0.6704, 0.3366, 0.5817], ["Si", 0.8333, 0.6647, 0.5807], ["Si", 0.8274, 0.1626, 0.5839], ["C", 0.1631, 0.6646, 0.5673], ["C", 0.3305, 0.0013, 0.5681], ["C", 0.1644, 0.1662, 0.5725], ["C", 0.3338, 0.4987, 0.5691], ["C", 0.4972, 0.8322, 0.5671], ["C", 0.5008, 0.3328, 0.569], ["C", 0.6681, 0.6675, 0.5678], ["C", 0.8288, 0.9979, 0.5695], ["C", 0.6627, 0.1644, 0.5698], ["C", 0.8336, 0.5, 0.567], ["C", 0.9984, 0.8332, 0.5687], ["C", 0.999, 0.3321, 0.5713], ["Si", 0.1655, 0.666, 0.528], ["Si", 0.3329, 0.0007, 0.5285], ["Si", 0.1661, 0.1668, 0.5302], ["Si", 0.3329, 0.4991, 0.5288], ["Si", 0.4997, 0.8334, 0.5279], ["Si", 0.5001, 0.3329, 0.5288], ["Si", 0.667, 0.6669, 0.5282], ["Si", 0.8327, 0.9999, 0.5291], ["Si", 0.6661, 0.1662, 0.5291], ["Si", 0.8335, 0.5, 0.528], ["Si", 0.9997, 0.8336, 0.5286], ["Si", 0.0001, 0.3329, 0.5298], ["C", 0.1667, 0.5, 0.5154], ["C", 0.3333, 0.8333, 0.5154], ["C", 0.1667, 1.0, 0.5154], ["C", 0.3333, 0.3333, 0.5154], ["C", 0.5, 0.6667, 0.5154], ["C", 0.5, 0.1667, 0.5154], ["C", 0.6667, 0.5, 0.5154], ["C", 0.8333, 0.8333, 0.5154], ["C", 0.6667, 1.0, 0.5154], ["C", 0.8333, 0.3333, 0.5154], ["C", 0.0, 0.6667, 0.5154], ["C", 0.0, 0.1667, 0.5154], ["Si", 0.1667, 0.5, 0.4752], ["Si", 0.3333, 0.8333, 0.4752], ["Si", 0.1667, 1.0, 0.4752], ["Si", 0.3333, 0.3333, 0.4752], ["Si", 0.5, 0.6667, 0.4752], ["Si", 0.5, 0.1667, 0.4752], ["Si", 0.6667, 0.5, 0.4752], ["Si", 0.8333, 0.8333, 0.4752], ["Si", 0.6667, 1.0, 0.4752], ["Si", 0.8333, 0.3333, 0.4752], ["Si", 0.0, 0.6667, 0.4752], ["Si", 0.0, 0.1667, 0.4752], ["C", 0.1667, 0.6667, 0.4618], ["C", 0.3333, 0.0, 0.4618], ["C", 0.1667, 0.1667, 0.4618], ["C", 0.3333, 0.5, 0.4618], ["C", 0.5, 0.8333, 0.4618], ["C", 0.5, 0.3333, 0.4618], ["C", 0.6667, 0.6667, 0.4618], ["C", 0.8333, 0.0, 0.4618], ["C", 0.6667, 0.1667, 0.4618], ["C", 0.8333, 0.5, 0.4618], ["C", 0.0, 0.8333, 0.4618], ["C", 0.0, 0.3333, 0.4618], ["Si", 0.1667, 0.6667, 0.4217], ["Si", 0.3333, 0.0, 0.4217], ["Si", 0.1667, 0.1667, 0.4217], ["Si", 0.3333, 0.5, 0.4217], ["Si", 0.5, 0.8333, 0.4217], ["Si", 0.5, 0.3333, 0.4217], ["Si", 0.6667, 0.6667, 0.4217], ["Si", 0.8333, 0.0, 0.4217], ["Si", 0.6667, 0.1667, 0.4217], ["Si", 0.8333, 0.5, 0.4217], ["Si", 0.0, 0.8333, 0.4217], ["Si", 0.0, 0.3333, 0.4217], ["C", 1.0, 0.5, 0.4084], ["C", 0.1667, 0.8333, 0.4084], ["C", 0.0, 0.0, 0.4084], ["C", 0.1667, 0.3333, 0.4084], ["C", 0.3333, 0.6667, 0.4084], ["C", 0.3333, 0.1667, 0.4084], ["C", 0.5, 0.5, 0.4084], ["C", 0.6667, 0.8333, 0.4084], ["C", 0.5, 1.0, 0.4084], ["C", 0.6667, 0.3333, 0.4084], ["C", 0.8333, 0.6667, 0.4084], ["C", 0.8333, 0.1667, 0.4084], ["Si", 1.0, 0.5, 0.3682], ["Si", 0.1667, 0.8333, 0.3682], ["Si", 0.0, 0.0, 0.3682], ["Si", 0.1667, 0.3333, 0.3682], ["Si", 0.3333, 0.6667, 0.3682], ["Si", 0.3333, 0.1667, 0.3682], ["Si", 0.5, 0.5, 0.3682], ["Si", 0.6667, 0.8333, 0.3682], ["Si", 0.5, 1.0, 0.3682], ["Si", 0.6667, 0.3333, 0.3682], ["Si", 0.8333, 0.6667, 0.3682], ["Si", 0.8333, 0.1667, 0.3682], ["C", 0.1667, 0.6667, 0.3548], ["C", 0.3333, 0.0, 0.3548], ["C", 0.1667, 0.1667, 0.3548], ["C", 0.3333, 0.5, 0.3548], ["C", 0.5, 0.8333, 0.3548], ["C", 0.5, 0.3333, 0.3548], ["C", 0.6667, 0.6667, 0.3548], ["C", 0.8333, 0.0, 0.3548], ["C", 0.6667, 0.1667, 0.3548], ["C", 0.8333, 0.5, 0.3548], ["C", 0.0, 0.8333, 0.3548], ["C", 0.0, 0.3333, 0.3548], ["H", 0.1667, 0.6667, 0.3321], ["H", 0.3333, 0.0, 0.3321], ["H", 0.1667, 0.1667, 0.3321], ["H", 0.3333, 0.5, 0.3321], ["H", 0.5, 0.8333, 0.3321], ["H", 0.5, 0.3333, 0.3321], ["H", 0.6667, 0.6667, 0.3321], ["H", 0.8333, 0.0, 0.3321], ["H", 0.6667, 0.1667, 0.3321], ["H", 0.8333, 0.5, 0.3321], ["H", 0.0, 0.8333, 0.3321], ["H", 0.0, 0.3333, 0.3321], ["Si", 0.0047, 0.5055, 0.0012], ["Si", 0.171, 0.8435, 0.9978], ["Si", 0.0047, 0.0064, 0.0013], ["Si", 0.1669, 0.3338, 0.0007], ["Si", 0.3392, 0.6793, 0.9979], ["Si", 0.3264, 0.1685, 0.9984], ["Si", 0.4948, 0.5006, 0.9981], ["Si", 0.6761, 0.847, 0.9973], ["Si", 0.5076, 0.0159, 0.9993], ["Si", 0.6721, 0.34, 0.0011], ["Si", 0.8363, 0.6697, 0.9991], ["Si", 0.8368, 0.1701, 0.9999], ["C", 0.1716, 0.6756, 0.0124], ["C", 0.3356, 0.0059, 0.0127], ["C", 0.168, 0.171, 0.0155], ["C", 0.333, 0.5072, 0.0125], ["C", 0.5063, 0.8437, 0.0118], ["C", 0.4994, 0.3356, 0.0122], ["C", 0.6667, 0.6707, 0.0109], ["C", 0.8375, 0.0049, 0.0143], ["C", 0.6724, 0.1744, 0.0145], ["C", 0.8375, 0.5062, 0.0147], ["C", 0.002, 0.8361, 0.0129], ["C", 0.0025, 0.3379, 0.0138], ["Si", 0.1681, 0.6689, 0.0528], ["Si", 0.3335, 0.001, 0.0527], ["Si", 0.167, 0.1673, 0.0541], ["Si", 0.3334, 0.5016, 0.0528], ["Si", 0.5014, 0.8353, 0.0524], ["Si", 0.4992, 0.3334, 0.0526], ["Si", 0.6665, 0.6675, 0.0521], ["Si", 0.8336, 0.0005, 0.0534], ["Si", 0.6675, 0.1676, 0.0536], ["Si", 0.8339, 0.5011, 0.0538], ["Si", 0.0005, 0.8334, 0.053], ["Si", 0.0002, 0.3335, 0.0534], ["C", 0.1667, 0.5, 0.0667], ["C", 0.3333, 0.8333, 0.0667], ["C", 0.1667, 1.0, 0.0667], ["C", 0.3333, 0.3333, 0.0667], ["C", 0.5, 0.6667, 0.0667], ["C", 0.5, 0.1667, 0.0667], ["C", 0.6667, 0.5, 0.0667], ["C", 0.8333, 0.8333, 0.0667], ["C", 0.6667, 1.0, 0.0667], ["C", 0.8333, 0.3333, 0.0667], ["C", 0.0, 0.6667, 0.0667], ["C", 0.0, 0.1667, 0.0667], ["Si", 0.1667, 0.5, 0.107], ["Si", 0.3333, 0.8333, 0.107], ["Si", 0.1667, 1.0, 0.107], ["Si", 0.3333, 0.3333, 0.107], ["Si", 0.5, 0.6667, 0.107], ["Si", 0.5, 0.1667, 0.107], ["Si", 0.6667, 0.5, 0.107], ["Si", 0.8333, 0.8333, 0.107], ["Si", 0.6667, 1.0, 0.107], ["Si", 0.8333, 0.3333, 0.107], ["Si", 0.0, 0.6667, 0.107], ["Si", 0.0, 0.1667, 0.107], ["C", 0.1667, 0.6667, 0.1204], ["C", 0.3333, 0.0, 0.1204], ["C", 0.1667, 0.1667, 0.1204], ["C", 0.3333, 0.5, 0.1204], ["C", 0.5, 0.8333, 0.1204], ["C", 0.5, 0.3333, 0.1204], ["C", 0.6667, 0.6667, 0.1204], ["C", 0.8333, 0.0, 0.1204], ["C", 0.6667, 0.1667, 0.1204], ["C", 0.8333, 0.5, 0.1204], ["C", 0.0, 0.8333, 0.1204], ["C", 0.0, 0.3333, 0.1204], ["Si", 0.1667, 0.6667, 0.1605], ["Si", 0.3333, 0.0, 0.1605], ["Si", 0.1667, 0.1667, 0.1605], ["Si", 0.3333, 0.5, 0.1605], ["Si", 0.5, 0.8333, 0.1605], ["Si", 0.5, 0.3333, 0.1605], ["Si", 0.6667, 0.6667, 0.1605], ["Si", 0.8333, 0.0, 0.1605], ["Si", 0.6667, 0.1667, 0.1605], ["Si", 0.8333, 0.5, 0.1605], ["Si", 0.0, 0.8333, 0.1605], ["Si", 0.0, 0.3333, 0.1605], ["C", 1.0, 0.5, 0.1737], ["C", 0.1667, 0.8333, 0.1737], ["C", 0.0, 0.0, 0.1737], ["C", 0.1667, 0.3333, 0.1737], ["C", 0.3333, 0.6667, 0.1737], ["C", 0.3333, 0.1667, 0.1737], ["C", 0.5, 0.5, 0.1737], ["C", 0.6667, 0.8333, 0.1737], ["C", 0.5, 1.0, 0.1737], ["C", 0.6667, 0.3333, 0.1737], ["C", 0.8333, 0.6667, 0.1737], ["C", 0.8333, 0.1667, 0.1737], ["Si", 1.0, 0.5, 0.214], ["Si", 0.1667, 0.8333, 0.214], ["Si", 0.0, 0.0, 0.214], ["Si", 0.1667, 0.3333, 0.214], ["Si", 0.3333, 0.6667, 0.214], ["Si", 0.3333, 0.1667, 0.214], ["Si", 0.5, 0.5, 0.214], ["Si", 0.6667, 0.8333, 0.214], ["Si", 0.5, 1.0, 0.214], ["Si", 0.6667, 0.3333, 0.214], ["Si", 0.8333, 0.6667, 0.214], ["Si", 0.8333, 0.1667, 0.214], ["C", 0.1667, 0.6667, 0.2274], ["C", 0.3333, 0.0, 0.2274], ["C", 0.1667, 0.1667, 0.2274], ["C", 0.3333, 0.5, 0.2274], ["C", 0.5, 0.8333, 0.2274], ["C", 0.5, 0.3333, 0.2274], ["C", 0.6667, 0.6667, 0.2274], ["C", 0.8333, 0.0, 0.2274], ["C", 0.6667, 0.1667, 0.2274], ["C", 0.8333, 0.5, 0.2274], ["C", 0.0, 0.8333, 0.2274], ["C", 0.0, 0.3333, 0.2274], ["H", 0.1667, 0.6667, 0.2501], ["H", 0.3333, 0.0, 0.2501], ["H", 0.1667, 0.1667, 0.2501], ["H", 0.3333, 0.5, 0.2501], ["H", 0.5, 0.8333, 0.2501], ["H", 0.5, 0.3333, 0.2501], ["H", 0.6667, 0.6667, 0.2501], ["H", 0.8333, 0.0, 0.2501], ["H", 0.6667, 0.1667, 0.2501], ["H", 0.8333, 0.5, 0.2501], ["H", 0.0, 0.8333, 0.2501], ["H", 0.0, 0.3333, 0.2501], ["O", 0.7026, 0.3625, 0.6159], ["O", 0.311, 0.7968, 0.6607], ["O", 0.0917, 0.3298, 0.8348], ["O", 0.998, 0.8644, 0.7731], ["O", 0.8357, 0.1653, 0.9662], ["O", 0.6105, 0.1339, 0.8262], ["Ge", 0.2602, 0.7805, 0.7257], ["O", 0.6746, 0.0653, 0.9211], ["O", 0.2394, 0.4977, 0.9235], ["O", 0.1641, 0.3121, 0.9667], ["Ge", 0.9707, 0.3091, 0.809], ["O", 0.7467, 0.299, 0.8712], ["Si", 0.1606, 0.178, 0.7343], ["O", 0.5056, 0.202, 0.7717], ["O", 0.134, 0.8038, 0.7061], ["Ge", 0.7003, 0.3462, 0.6806], ["Ge", 0.0958, 0.7739, 0.7759], ["O", 0.6351, 0.8104, 0.6157], ["Ge", 0.3093, 0.6813, 0.9267], ["Si", 0.5477, 0.9641, 0.833], ["Si", 0.7097, 0.2976, 0.8376], ["O", 0.5525, 0.3317, 0.6615], ["O", 0.8528, 0.4734, 0.9158], ["O", 0.8067, 0.2699, 0.6713], ["O", 0.4208, 0.4442, 0.8595], ["O", 0.9829, 0.5134, 0.6169], ["O", 0.7222, 0.7361, 0.6603], ["O", 0.0198, 0.8826, 0.6682], ["O", 0.2037, 0.3389, 0.7235], ["Si", 0.964, 0.4491, 0.7543], ["O", 0.1435, 0.9661, 0.9119], ["O", 0.1777, 0.8613, 0.9634], ["O", 0.3613, 0.1769, 0.6182], ["O", 0.1769, 0.7273, 0.9187], ["O", 0.3519, 0.706, 0.9638], ["O", 0.0487, 0.407, 0.7775], ["Si", 0.1332, 0.1624, 0.9472], ["Ge", 0.8052, 0.027, 0.9382], ["Ge", 0.064, 0.2773, 0.8733], ["O", 0.1487, 0.4204, 0.6754], ["O", 0.2888, 0.1582, 0.9651], ["O", 0.3597, 0.0665, 0.6685], ["Ge", 0.8855, 0.8981, 0.6514], ["O", 0.3878, 0.9856, 0.9212], ["Si", 0.5562, 0.5463, 0.8806], ["O", 0.6681, 0.0756, 0.7514], ["O", 0.3741, 0.8846, 0.8374], ["O", 0.9939, 0.4057, 0.7226], ["Si", 0.2333, 0.8928, 0.8278], ["Si", 0.8384, 0.5102, 0.6303], ["O", 0.5239, 0.0588, 0.9661], ["Ge", 0.7165, 0.0008, 0.7801], ["O", 0.1454, 0.9018, 0.8547], ["Si", 0.3143, 0.8144, 0.6272], ["O", 0.7937, 0.3751, 0.7603], ["O", 0.6193, 0.2729, 0.7134], ["Ge", 0.8495, 0.502, 0.9513], ["Ge", 0.6239, 0.8442, 0.8884], ["O", 0.9976, 0.0916, 0.7471], ["O", 0.3586, 0.2868, 0.808], ["Ge", 0.1912, 0.0488, 0.8776], ["Si", 0.2195, 0.8896, 0.9296], ["O", 0.5954, 0.9877, 0.6637], ["Ge", 0.5697, 0.656, 0.6386], ["Si", 0.7073, 0.3712, 0.8973], ["Si", 0.5496, 0.0957, 0.9321], ["O", 0.7734, 0.9003, 0.9095], ["Si", 0.9124, 0.9157, 0.7516], ["O", 0.615, 0.3747, 0.8316], ["O", 0.5849, 0.2498, 0.9178], ["O", 0.3215, 0.6771, 0.6138], ["O", 0.2576, 0.6171, 0.7186], ["O", 0.4302, 0.9196, 0.7134], ["O", 0.8456, 0.6558, 0.9644], ["O", 0.1767, 0.8246, 0.6149], ["O", 0.4701, 0.4867, 0.9643], ["O", 0.6634, 0.4811, 0.8833], ["O", 0.8122, 0.1512, 0.6182], ["Ge", 0.434, 0.3097, 0.8417], ["O", 0.6307, 0.9574, 0.8607], ["O", 0.8347, 0.6492, 0.6156], ["O", 0.859, 0.3772, 0.8201], ["O", 0.4084, 0.5685, 0.6575], ["O", 0.0023, 0.5083, 0.9665], ["O", 0.2873, 0.2784, 0.6612], ["O", 0.0187, 0.6206, 0.754], ["O", 0.9914, 0.1336, 0.927], ["O", 0.1647, 0.0739, 0.7093], ["O", 0.2784, 0.0188, 0.8033], ["O", 0.523, 0.508, 0.6154], ["O", 0.4523, 0.7784, 0.9038], ["O", 0.2574, 0.2564, 0.9213], ["Ge", 0.3577, 0.4341, 0.9337], ["Si", 0.3895, 0.2125, 0.6524], ["O", 0.9646, 0.9647, 0.6178], ["O", 0.6936, 0.3569, 0.9669], ["O", 0.8262, 0.5159, 0.6645], ["O", 0.8658, 0.1249, 0.7997], ["O", 0.1881, 0.3683, 0.6204], ["Si", 0.0601, 0.9025, 0.7017], ["Ge", 0.4329, 0.958, 0.678], ["Ge", 0.7713, 0.1128, 0.6544], ["O", 0.5767, 0.899, 0.8037], ["O", 0.0186, 0.0157, 0.9673], ["O", 0.2678, 0.852, 0.7593], ["O", 0.9127, 0.8456, 0.7207], ["O", 0.1179, 0.7444, 0.811], ["O", 0.8792, 0.0453, 0.6665], ["Ge", 0.6399, 0.2225, 0.7488], ["O", 0.6982, 0.8739, 0.9636], ["O", 0.7552, 0.8757, 0.7636], ["O", 0.5043, 0.5452, 0.9124], ["O", 0.629, 0.7072, 0.8681], ["Si", 0.353, 0.1699, 0.7854], ["Si", 0.259, 0.4104, 0.6529], ["Si", 0.1522, 0.4467, 0.7099], ["O", 0.3741, 0.163, 0.8655], ["O", 0.459, 0.9618, 0.6152], ["O", 0.0943, 0.1285, 0.8665], ["O", 0.2663, 0.1822, 0.7588]]}, "structure_after_r2scan": {"lattice_angstrom": [[9.228, 5.328, 0.0], [-9.228, 5.328, 0.0], [0.0, 0.0, 47.073]], "sites_fractional": [["Si", 0.9979, 0.4989, 0.5822], ["Si", 0.1652, 0.8296, 0.5807], ["Si", 0.9921, 0.9902, 0.5842], ["Si", 0.1701, 0.3352, 0.5861], ["Si", 0.3302, 0.6626, 0.5792], ["Si", 0.338, 0.1652, 0.5839], ["Si", 0.5043, 0.4985, 0.5811], ["Si", 0.6589, 0.8264, 0.5814], ["Si", 0.4932, 0.992, 0.5814], ["Si", 0.6701, 0.3339, 0.5819], ["Si", 0.8337, 0.6621, 0.5811], ["Si", 0.8287, 0.1603, 0.5841], ["C", 0.1629, 0.6622, 0.5674], ["C", 0.331, 0.9989, 0.5683], ["C", 0.1651, 0.1636, 0.5728], ["C", 0.3337, 0.496, 0.5692], ["C", 0.4975, 0.83, 0.5671], ["C", 0.501, 0.3308, 0.569], ["C", 0.6686, 0.6655, 0.5681], ["C", 0.8296, 0.9958, 0.5698], ["C", 0.6636, 0.1623, 0.5702], ["C", 0.8336, 0.4977, 0.5672], ["C", 0.999, 0.8307, 0.569], ["C", 0.9998, 0.33, 0.5715], ["Si", 0.1652, 0.6655, 0.5281], ["Si", 0.3329, 0.0002, 0.5286], ["Si", 0.1662, 0.1661, 0.5303], ["Si", 0.3328, 0.4985, 0.5288], ["Si", 0.4999, 0.8331, 0.5279], ["Si", 0.5002, 0.3326, 0.5288], ["Si", 0.6672, 0.6666, 0.5284], ["Si", 0.8326, 0.9993, 0.5293], ["Si", 0.666, 0.1657, 0.5292], ["Si", 0.8335, 0.4997, 0.5281], ["Si", 0.9998, 0.833, 0.5287], ["Si", 0.0003, 0.3325, 0.5299], ["C", 0.1667, 0.5, 0.5154], ["C", 0.3333, 0.8333, 0.5154], ["C", 0.1667, 1.0, 0.5154], ["C", 0.3333, 0.3333, 0.5154], ["C", 0.5, 0.6667, 0.5154], ["C", 0.5, 0.1667, 0.5154], ["C", 0.6667, 0.5, 0.5154], ["C", 0.8333, 0.8333, 0.5154], ["C", 0.6667, 1.0, 0.5154], ["C", 0.8333, 0.3333, 0.5154], ["C", 0.0, 0.6667, 0.5154], ["C", 0.0, 0.1667, 0.5154], ["Si", 0.1667, 0.5, 0.4752], ["Si", 0.3333, 0.8333, 0.4752], ["Si", 0.1667, 1.0, 0.4752], ["Si", 0.3333, 0.3333, 0.4752], ["Si", 0.5, 0.6667, 0.4752], ["Si", 0.5, 0.1667, 0.4752], ["Si", 0.6667, 0.5, 0.4752], ["Si", 0.8333, 0.8333, 0.4752], ["Si", 0.6667, 1.0, 0.4752], ["Si", 0.8333, 0.3333, 0.4752], ["Si", 0.0, 0.6667, 0.4752], ["Si", 0.0, 0.1667, 0.4752], ["C", 0.1667, 0.6667, 0.4618], ["C", 0.3333, 0.0, 0.4618], ["C", 0.1667, 0.1667, 0.4618], ["C", 0.3333, 0.5, 0.4618], ["C", 0.5, 0.8333, 0.4618], ["C", 0.5, 0.3333, 0.4618], ["C", 0.6667, 0.6667, 0.4618], ["C", 0.8333, 0.0, 0.4618], ["C", 0.6667, 0.1667, 0.4618], ["C", 0.8333, 0.5, 0.4618], ["C", 0.0, 0.8333, 0.4618], ["C", 0.0, 0.3333, 0.4618], ["Si", 0.1667, 0.6667, 0.4217], ["Si", 0.3333, 0.0, 0.4217], ["Si", 0.1667, 0.1667, 0.4217], ["Si", 0.3333, 0.5, 0.4217], ["Si", 0.5, 0.8333, 0.4217], ["Si", 0.5, 0.3333, 0.4217], ["Si", 0.6667, 0.6667, 0.4217], ["Si", 0.8333, 0.0, 0.4217], ["Si", 0.6667, 0.1667, 0.4217], ["Si", 0.8333, 0.5, 0.4217], ["Si", 0.0, 0.8333, 0.4217], ["Si", 0.0, 0.3333, 0.4217], ["C", 1.0, 0.5, 0.4084], ["C", 0.1667, 0.8333, 0.4084], ["C", 0.0, 0.0, 0.4084], ["C", 0.1667, 0.3333, 0.4084], ["C", 0.3333, 0.6667, 0.4084], ["C", 0.3333, 0.1667, 0.4084], ["C", 0.5, 0.5, 0.4084], ["C", 0.6667, 0.8333, 0.4084], ["C", 0.5, 1.0, 0.4084], ["C", 0.6667, 0.3333, 0.4084], ["C", 0.8333, 0.6667, 0.4084], ["C", 0.8333, 0.1667, 0.4084], ["Si", 1.0, 0.5, 0.3682], ["Si", 0.1667, 0.8333, 0.3682], ["Si", 0.0, 0.0, 0.3682], ["Si", 0.1667, 0.3333, 0.3682], ["Si", 0.3333, 0.6667, 0.3682], ["Si", 0.3333, 0.1667, 0.3682], ["Si", 0.5, 0.5, 0.3682], ["Si", 0.6667, 0.8333, 0.3682], ["Si", 0.5, 1.0, 0.3682], ["Si", 0.6667, 0.3333, 0.3682], ["Si", 0.8333, 0.6667, 0.3682], ["Si", 0.8333, 0.1667, 0.3682], ["C", 0.1667, 0.6667, 0.3548], ["C", 0.3333, 0.0, 0.3548], ["C", 0.1667, 0.1667, 0.3548], ["C", 0.3333, 0.5, 0.3548], ["C", 0.5, 0.8333, 0.3548], ["C", 0.5, 0.3333, 0.3548], ["C", 0.6667, 0.6667, 0.3548], ["C", 0.8333, 0.0, 0.3548], ["C", 0.6667, 0.1667, 0.3548], ["C", 0.8333, 0.5, 0.3548], ["C", 0.0, 0.8333, 0.3548], ["C", 0.0, 0.3333, 0.3548], ["H", 0.1667, 0.6667, 0.3321], ["H", 0.3333, 0.0, 0.3321], ["H", 0.1667, 0.1667, 0.3321], ["H", 0.3333, 0.5, 0.3321], ["H", 0.5, 0.8333, 0.3321], ["H", 0.5, 0.3333, 0.3321], ["H", 0.6667, 0.6667, 0.3321], ["H", 0.8333, 0.0, 0.3321], ["H", 0.6667, 0.1667, 0.3321], ["H", 0.8333, 0.5, 0.3321], ["H", 0.0, 0.8333, 0.3321], ["H", 0.0, 0.3333, 0.3321], ["Si", 0.0037, 0.5024, 0.0012], ["Si", 0.1702, 0.8385, 0.9987], ["Si", 0.0044, 0.0045, 0.0003], ["Si", 0.1692, 0.333, 0.0017], ["Si", 0.3372, 0.6737, 0.9984], ["Si", 0.3333, 0.1659, 0.0021], ["Si", 0.4959, 0.4982, 0.9986], ["Si", 0.6713, 0.8411, 0.9981], ["Si", 0.5054, 0.0103, 1.0], ["Si", 0.6719, 0.337, 0.0016], ["Si", 0.8352, 0.6666, 0.9992], ["Si", 0.8368, 0.1659, 0.9993], ["C", 0.1701, 0.6714, 0.0126], ["C", 0.3354, 0.0007, 0.0139], ["C", 0.1678, 0.1675, 0.0154], ["C", 0.3338, 0.5043, 0.0128], ["C", 0.5036, 0.8392, 0.0123], ["C", 0.5018, 0.3348, 0.0133], ["C", 0.6666, 0.6684, 0.0111], ["C", 0.8374, 0.0015, 0.0136], ["C", 0.6729, 0.1706, 0.014], ["C", 0.8374, 0.504, 0.0146], ["C", 0.0018, 0.8356, 0.0121], ["C", 0.0021, 0.3342, 0.013], ["Si", 0.1676, 0.6678, 0.053], ["Si", 0.3333, 0.9992, 0.0536], ["Si", 0.1662, 0.1662, 0.0544], ["Si", 0.3334, 0.501, 0.0532], ["Si", 0.5005, 0.8342, 0.0527], ["Si", 0.5002, 0.3337, 0.0535], ["Si", 0.6664, 0.6668, 0.0523], ["Si", 0.8339, 0.9999, 0.0533], ["Si", 0.6679, 0.1669, 0.0536], ["Si", 0.834, 0.5008, 0.0539], ["Si", 0.0001, 0.8335, 0.0529], ["Si", 0.9998, 0.3328, 0.0534], ["C", 0.1667, 0.5, 0.0667], ["C", 0.3333, 0.8333, 0.0667], ["C", 0.1667, 1.0, 0.0667], ["C", 0.3333, 0.3333, 0.0667], ["C", 0.5, 0.6667, 0.0667], ["C", 0.5, 0.1667, 0.0667], ["C", 0.6667, 0.5, 0.0667], ["C", 0.8333, 0.8333, 0.0667], ["C", 0.6667, 1.0, 0.0667], ["C", 0.8333, 0.3333, 0.0667], ["C", 0.0, 0.6667, 0.0667], ["C", 0.0, 0.1667, 0.0667], ["Si", 0.1667, 0.5, 0.107], ["Si", 0.3333, 0.8333, 0.107], ["Si", 0.1667, 1.0, 0.107], ["Si", 0.3333, 0.3333, 0.107], ["Si", 0.5, 0.6667, 0.107], ["Si", 0.5, 0.1667, 0.107], ["Si", 0.6667, 0.5, 0.107], ["Si", 0.8333, 0.8333, 0.107], ["Si", 0.6667, 1.0, 0.107], ["Si", 0.8333, 0.3333, 0.107], ["Si", 0.0, 0.6667, 0.107], ["Si", 0.0, 0.1667, 0.107], ["C", 0.1667, 0.6667, 0.1204], ["C", 0.3333, 0.0, 0.1204], ["C", 0.1667, 0.1667, 0.1204], ["C", 0.3333, 0.5, 0.1204], ["C", 0.5, 0.8333, 0.1204], ["C", 0.5, 0.3333, 0.1204], ["C", 0.6667, 0.6667, 0.1204], ["C", 0.8333, 0.0, 0.1204], ["C", 0.6667, 0.1667, 0.1204], ["C", 0.8333, 0.5, 0.1204], ["C", 0.0, 0.8333, 0.1204], ["C", 0.0, 0.3333, 0.1204], ["Si", 0.1667, 0.6667, 0.1605], ["Si", 0.3333, 0.0, 0.1605], ["Si", 0.1667, 0.1667, 0.1605], ["Si", 0.3333, 0.5, 0.1605], ["Si", 0.5, 0.8333, 0.1605], ["Si", 0.5, 0.3333, 0.1605], ["Si", 0.6667, 0.6667, 0.1605], ["Si", 0.8333, 0.0, 0.1605], ["Si", 0.6667, 0.1667, 0.1605], ["Si", 0.8333, 0.5, 0.1605], ["Si", 0.0, 0.8333, 0.1605], ["Si", 0.0, 0.3333, 0.1605], ["C", 1.0, 0.5, 0.1737], ["C", 0.1667, 0.8333, 0.1737], ["C", 0.0, 0.0, 0.1737], ["C", 0.1667, 0.3333, 0.1737], ["C", 0.3333, 0.6667, 0.1737], ["C", 0.3333, 0.1667, 0.1737], ["C", 0.5, 0.5, 0.1737], ["C", 0.6667, 0.8333, 0.1737], ["C", 0.5, 1.0, 0.1737], ["C", 0.6667, 0.3333, 0.1737], ["C", 0.8333, 0.6667, 0.1737], ["C", 0.8333, 0.1667, 0.1737], ["Si", 1.0, 0.5, 0.214], ["Si", 0.1667, 0.8333, 0.214], ["Si", 0.0, 0.0, 0.214], ["Si", 0.1667, 0.3333, 0.214], ["Si", 0.3333, 0.6667, 0.214], ["Si", 0.3333, 0.1667, 0.214], ["Si", 0.5, 0.5, 0.214], ["Si", 0.6667, 0.8333, 0.214], ["Si", 0.5, 1.0, 0.214], ["Si", 0.6667, 0.3333, 0.214], ["Si", 0.8333, 0.6667, 0.214], ["Si", 0.8333, 0.1667, 0.214], ["C", 0.1667, 0.6667, 0.2274], ["C", 0.3333, 0.0, 0.2274], ["C", 0.1667, 0.1667, 0.2274], ["C", 0.3333, 0.5, 0.2274], ["C", 0.5, 0.8333, 0.2274], ["C", 0.5, 0.3333, 0.2274], ["C", 0.6667, 0.6667, 0.2274], ["C", 0.8333, 0.0, 0.2274], ["C", 0.6667, 0.1667, 0.2274], ["C", 0.8333, 0.5, 0.2274], ["C", 0.0, 0.8333, 0.2274], ["C", 0.0, 0.3333, 0.2274], ["H", 0.1667, 0.6667, 0.2501], ["H", 0.3333, 0.0, 0.2501], ["H", 0.1667, 0.1667, 0.2501], ["H", 0.3333, 0.5, 0.2501], ["H", 0.5, 0.8333, 0.2501], ["H", 0.5, 0.3333, 0.2501], ["H", 0.6667, 0.6667, 0.2501], ["H", 0.8333, 0.0, 0.2501], ["H", 0.6667, 0.1667, 0.2501], ["H", 0.8333, 0.5, 0.2501], ["H", 0.0, 0.8333, 0.2501], ["H", 0.0, 0.3333, 0.2501], ["O", 0.7011, 0.3589, 0.6162], ["O", 0.3195, 0.7876, 0.6605], ["O", 0.0221, 0.2792, 0.8509], ["O", 0.0059, 0.8323, 0.7739], ["O", 0.8451, 0.157, 0.9647], ["O", 0.6114, 0.1039, 0.8269], ["Ge", 0.2628, 0.7547, 0.7238], ["O", 0.655, 0.054, 0.9208], ["O", 0.2427, 0.4851, 0.9229], ["O", 0.1787, 0.3097, 0.967], ["Ge", 0.9529, 0.2729, 0.8158], ["O", 0.7277, 0.2647, 0.8733], ["Si", 0.1682, 0.1452, 0.7344], ["O", 0.5178, 0.1807, 0.7729], ["O", 0.1248, 0.767, 0.7059], ["Ge", 0.7132, 0.3327, 0.6815], ["Ge", 0.0963, 0.7345, 0.7761], ["O", 0.6336, 0.8075, 0.616], ["Ge", 0.307, 0.6676, 0.9273], ["Si", 0.5554, 0.9359, 0.834], ["Si", 0.6969, 0.2662, 0.8395], ["O", 0.5566, 0.3022, 0.6641], ["O", 0.8443, 0.4598, 0.9161], ["O", 0.8298, 0.268, 0.6725], ["O", 0.4198, 0.4236, 0.8578], ["O", 0.9821, 0.5076, 0.6171], ["O", 0.7171, 0.7264, 0.66], ["O", 0.0086, 0.8526, 0.6681], ["O", 0.2216, 0.3112, 0.725], ["Si", 0.9764, 0.4081, 0.7607], ["O", 0.1284, 0.9392, 0.9116], ["O", 0.1728, 0.8527, 0.964], ["O", 0.3686, 0.1732, 0.618], ["O", 0.1726, 0.7102, 0.9194], ["O", 0.3486, 0.6932, 0.9642], ["O", 0.0609, 0.3812, 0.7874], ["Si", 0.1764, 0.1651, 0.9526], ["Ge", 0.7751, 0.0131, 0.9384], ["Ge", 0.007, 0.1705, 0.8794], ["O", 0.1504, 0.3932, 0.6779], ["O", 0.3082, 0.1518, 0.968], ["O", 0.3476, 0.0462, 0.6673], ["Ge", 0.8841, 0.8835, 0.6509], ["O", 0.375, 0.9746, 0.9211], ["Si", 0.5543, 0.5234, 0.8793], ["O", 0.6592, 0.0307, 0.7525], ["O", 0.3825, 0.8495, 0.8393], ["O", 0.014, 0.3674, 0.7296], ["Si", 0.244, 0.857, 0.8277], ["Si", 0.8381, 0.5049, 0.6305], ["O", 0.5162, 0.0483, 0.9666], ["Ge", 0.7219, 0.9708, 0.7814], ["O", 0.1536, 0.8637, 0.8547], ["Si", 0.3161, 0.8088, 0.6271], ["O", 0.8065, 0.3106, 0.7668], ["O", 0.6475, 0.2653, 0.716], ["Ge", 0.8452, 0.4956, 0.9516], ["Ge", 0.6222, 0.8211, 0.8891], ["O", 0.0076, 0.063, 0.7487], ["O", 0.3435, 0.2449, 0.8074], ["Ge", 0.1898, 0.0072, 0.8769], ["Si", 0.2087, 0.8695, 0.9303], ["O", 0.6051, 0.9993, 0.6653], ["Ge", 0.5647, 0.6506, 0.6383], ["Si", 0.6998, 0.3541, 0.8979], ["Si", 0.5339, 0.0876, 0.9328], ["O", 0.7746, 0.8948, 0.9113], ["Si", 0.9206, 0.8864, 0.7529], ["O", 0.6012, 0.3381, 0.831], ["O", 0.5716, 0.2426, 0.9191], ["O", 0.3218, 0.6712, 0.6136], ["O", 0.264, 0.5918, 0.7191], ["O", 0.4264, 0.9059, 0.7127], ["O", 0.8416, 0.6499, 0.9643], ["O", 0.1788, 0.8205, 0.6154], ["O", 0.4762, 0.4839, 0.9645], ["O", 0.6638, 0.4616, 0.8804], ["O", 0.8165, 0.1472, 0.6185], ["Ge", 0.4229, 0.2809, 0.8409], ["O", 0.646, 0.942, 0.8618], ["O", 0.8366, 0.6458, 0.6161], ["O", 0.8514, 0.3545, 0.8237], ["O", 0.4042, 0.5602, 0.6577], ["O", 0.9994, 0.503, 0.9664], ["O", 0.3, 0.2735, 0.6614], ["O", 0.0039, 0.5709, 0.7583], ["O", 0.9689, 0.1698, 0.9144], ["O", 0.1608, 0.0409, 0.7084], ["O", 0.2943, 0.9862, 0.804], ["O", 0.5232, 0.5033, 0.6156], ["O", 0.4546, 0.7641, 0.9052], ["O", 0.262, 0.2412, 0.9235], ["Ge", 0.3632, 0.4276, 0.934], ["Si", 0.3944, 0.2002, 0.6522], ["O", 0.967, 0.9601, 0.6181], ["O", 0.6918, 0.3493, 0.9673], ["O", 0.8255, 0.5046, 0.6649], ["O", 0.8668, 0.095, 0.8033], ["O", 0.1879, 0.3583, 0.6211], ["Si", 0.0542, 0.8694, 0.7012], ["Ge", 0.4349, 0.9518, 0.6774], ["Ge", 0.783, 0.1089, 0.6546], ["O", 0.5846, 0.8682, 0.8055], ["O", 0.0259, 0.027, 0.9643], ["O", 0.2639, 0.8097, 0.7586], ["O", 0.9128, 0.8148, 0.7219], ["O", 0.1289, 0.7104, 0.8111], ["O", 0.8817, 0.0315, 0.667], ["Ge", 0.6489, 0.1901, 0.7498], ["O", 0.6842, 0.8659, 0.9641], ["O", 0.7668, 0.8485, 0.7664], ["O", 0.5076, 0.5185, 0.9114], ["O", 0.6292, 0.6882, 0.8688], ["Si", 0.3587, 0.1349, 0.7853], ["Si", 0.2605, 0.3978, 0.6532], ["Si", 0.1642, 0.4175, 0.7124], ["O", 0.3665, 0.1396, 0.8662], ["O", 0.4609, 0.9568, 0.6155], ["O", 0.0802, 0.0741, 0.8645], ["O", 0.273, 0.1348, 0.7574]]}, "definitions": "The barrier for holes is the channel's valence edge less the insulator's, and that for electrons is the insulator's conduction edge less the channel's. By our own rule, the glass's valence edge passes over one filled level for every 20 anions, which in oxides usually puts it 0.2 to 0.7 eV under the highest, and with nitrogen can put it further. Its conduction edge passes over up to as many empty levels that are spread over fewer than ten atoms.", "run_times": ["r²SCAN and HSE06 on the channel's crystal (8 atoms): 8 s on 16 vCPUs (Intel Xeon).", "melt, quench and vibrations of the glass with PET-MAD, 6 runs (114 atoms): 1,034 to 2,218 s each on 4 vCPUs (AMD EPYC, Intel Xeon).", "r²SCAN relaxation of the glass in the DFT code, 6 runs (114 atoms): 96 to 491 s each on 16 vCPUs (AMD EPYC).", "levels of the glass in the DFT code, once with HSE06 and twice with dielectric-dependent PBE0, 6 runs (114 atoms): 272 to 315 s each on 16 vCPUs (AMD EPYC).", "melt and quench of the insulator on the channel with PET-MAD, 10 runs (288 atoms): 1,221 to 1,894 s each on 16 vCPUs (AMD EPYC, Intel Xeon).", "r²SCAN relaxation of the stack in the DFT code, 10 runs (384 atoms): 221 to 1,138 s each on 16 vCPUs (AMD EPYC, Intel Xeon)."]}